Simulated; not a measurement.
{"series": "Hf0.5Zr0.5O2 with 2 La on cation sites and 1 anion vacancy, in a cell of 32 formula units, as a (001) film", "what_changes": "the strain", "about": "These values are gathered from the members' own records, and the series may have further members that aren't given here. A pair of members is compared in the methods that have both. The methods disagree on it if two put it in opposite orders, each by more than any stated margin, and it's otherwise too close to tell if one is within that margin. Signs are counted likewise. A percentage is null where the mean size is within the margin. Agreement between methods doesn't show that they're right.", "quantities": [{"quantity": "the monoclinic (P2₁/c) phase's energy over that of the polar phase in the film's named orientation, in meV per formula unit", "methods_and_checks": ["DFT, from structures that the learned potential PET-MAD proposed. Each semilocal functional has its own relaxations, and any other method is a single point on those of r²SCAN+rVV10. A film is a bulk cell, strained from its own composition's stress-free polar phase. This phase takes its lowest orientation on that plane in r²SCAN+rVV10, while the polar one that it's set against isn't turned. The other methods mostly keep that orientation, which needn't be their lowest. The nearest checks against measurements follow, for r²SCAN+rVV10. The tetragonal phase's energy over the monoclinic's at 0 K, against the heats of that change in hot HfO2 and ZrO2: 28% too high on 2 values (mark 30%); the change is 98% off. This missed our marks. Whether the dopants with which one lab found a high remanent polarisation (Y, La, Sr, Ba, Nd, Sm and Er) favour polar over monoclinic HfO2, at 6.25%, more than those with a low one (Al, Ga, In, Mg, Co and Ni): 42 of 42 pairs go the right way. This met our marks. The order within either group wasn't tested. Which way HfO2's phases move with more Y, Sr, Ba, Mg or Ce, against experiment: 5 of 6 go the right way. This met our marks. The wrong one is Mg's."], "members": [{"member": "-3%", "r²SCAN+rVV10": -1.9, "r²SCAN": -15.5, "PBEsol": -15.4, "LDA": -2.9, "HSE06": -20.6}, {"member": "-2%", "r²SCAN+rVV10": -3.4, "r²SCAN": -16.5, "PBEsol": -17.3, "LDA": -5.1, "HSE06": -22.3}, {"member": "-1%", "r²SCAN+rVV10": -5.2, "r²SCAN": -17.9, "PBEsol": -19.6, "LDA": -8.0, "HSE06": -24.0}, {"member": "0%", "r²SCAN+rVV10": -8.3, "r²SCAN": -20.3, "PBEsol": -23.4, "LDA": -12.6, "HSE06": -27.1}, {"member": "1%", "r²SCAN+rVV10": -12.0, "r²SCAN": -22.9, "PBEsol": -27.9, "LDA": -18.4, "HSE06": -30.6}, {"member": "2%", "r²SCAN+rVV10": -36.2, "r²SCAN": -52.2, "PBEsol": -53.6, "LDA": -42.0, "HSE06": -62.7}, {"member": "3%", "note": "The polar phase isn't kept in r²SCAN.", "r²SCAN+rVV10": -67.9, "PBEsol": -84.5, "LDA": -76.8, "HSE06": -90.1}], "agreement": {"margin": 2.0, "all methods": {"on_each_member's_sign": {"agree": 6, "disagree": 0, "too_close_to_tell": 1}, "on_each_pair's_order": {"agree": 19, "disagree": 0, "too_close_to_tell": 2}}, "PBEsol against r²SCAN+rVV10": {"on_each_member's_sign": {"agree": 6, "disagree": 0, "too_close_to_tell": 1}, "on_each_pair's_order": {"agree": 19, "disagree": 0, "too_close_to_tell": 2}, "mean_difference": -15.3, "mean_absolute_difference_as_percent_of_the_mean_size": 79.2, "mean_absolute_difference_in_changes_between_members_as_percent_of_their_mean_size": 6.9}, "LDA against r²SCAN+rVV10": {"on_each_member's_sign": {"agree": 6, "disagree": 0, "too_close_to_tell": 1}, "on_each_pair's_order": {"agree": 19, "disagree": 0, "too_close_to_tell": 2}, "mean_difference": -4.41, "mean_absolute_difference_as_percent_of_the_mean_size": 22.9, "mean_absolute_difference_in_changes_between_members_as_percent_of_their_mean_size": 13.4}, "HSE06 against r²SCAN+rVV10": {"on_each_member's_sign": {"agree": 6, "disagree": 0, "too_close_to_tell": 1}, "on_each_pair's_order": {"agree": 19, "disagree": 0, "too_close_to_tell": 2}, "mean_difference": -20.4, "mean_absolute_difference_as_percent_of_the_mean_size": 105.6, "mean_absolute_difference_in_changes_between_members_as_percent_of_their_mean_size": 11.4}, "r²SCAN against r²SCAN+rVV10": {"on_each_member's_sign": {"agree": 5, "disagree": 0, "too_close_to_tell": 1}, "on_each_pair's_order": {"agree": 13, "disagree": 0, "too_close_to_tell": 2}, "mean_difference": -13.0, "mean_absolute_difference_as_percent_of_the_mean_size": 116.9, "mean_absolute_difference_in_changes_between_members_as_percent_of_their_mean_size": 15.3}}}, {"quantity": "the tetragonal (P4₂/nmc) phase's energy over that of the polar phase in the film's named orientation, in meV per formula unit", "methods_and_checks": ["DFT, from structures that the learned potential PET-MAD proposed. Each semilocal functional has its own relaxations, and any other method is a single point on those of r²SCAN+rVV10. A film is a bulk cell, strained from its own composition's stress-free polar phase. This phase takes its lowest orientation on that plane in r²SCAN+rVV10, while the polar one that it's set against isn't turned. The other methods mostly keep that orientation, which needn't be their lowest. The nearest checks against measurements follow, for r²SCAN+rVV10. The tetragonal phase's energy over the monoclinic's at 0 K, against the heats of that change in hot HfO2 and ZrO2: 28% too high on 2 values (mark 30%); the change is 98% off. This missed our marks. Whether the dopants with which one lab found a high remanent polarisation (Y, La, Sr, Ba, Nd, Sm and Er) favour polar over monoclinic HfO2, at 6.25%, more than those with a low one (Al, Ga, In, Mg, Co and Ni): 42 of 42 pairs go the right way. This met our marks. The order within either group wasn't tested. Which way HfO2's phases move with more Y, Sr, Ba, Mg or Ce, against experiment: 5 of 6 go the right way. This met our marks. The wrong one is Mg's."], "members": [{"member": "-3%", "note": "Its own record lists a doubt. The cell that is listed as tetragonal is so only on average. It has distorted with the cell's own period, and only 65% of the Hf and Zr that could have eight bonds keep them. An undistorted tetragonal phase would lie higher. In r²SCAN, the tetragonal phase relaxed to a structure nearer to the polar phase.", "r²SCAN+rVV10": -6.3, "PBEsol": -9.4, "LDA": -18.3, "HSE06": -14.0}, {"member": "-2%", "r²SCAN+rVV10": 18.8, "r²SCAN": 22.6, "PBEsol": 14.3, "LDA": -0.2, "HSE06": 16.1}, {"member": "-1%", "note": "Its own record lists a doubt. In r²SCAN, the tetragonal phase distorted past our own limits for counting it as that phase.", "r²SCAN+rVV10": 22.4, "PBEsol": 19.4, "LDA": 9.1, "HSE06": 20.8}, {"member": "0%", "note": "No value, as the tetragonal phase distorted past our own limits for counting it as that phase."}, {"member": "1%", "note": "No value, as the tetragonal phase relaxed to a structure nearer to the polar phase."}, {"member": "2%", "note": "No value, as the tetragonal phase distorted past our own limits for counting it as that phase."}, {"member": "3%", "note": "No value, as the tetragonal phase distorted past our own limits for counting it as that phase."}], "agreement": {"margin": 2.0, "all methods": {"on_each_member's_sign": {"agree": 2, "disagree": 0, "too_close_to_tell": 1}, "on_each_pair's_order": {"agree": 3, "disagree": 0}}, "PBEsol against r²SCAN+rVV10": {"on_each_member's_sign": {"agree": 3, "disagree": 0}, "on_each_pair's_order": {"agree": 3, "disagree": 0}, "mean_difference": -3.53, "mean_absolute_difference_as_percent_of_the_mean_size": 22.3, "mean_absolute_difference_in_changes_between_members_as_percent_of_their_mean_size": 5.2}, "LDA against r²SCAN+rVV10": {"on_each_member's_sign": {"agree": 2, "disagree": 0, "too_close_to_tell": 1}, "on_each_pair's_order": {"agree": 3, "disagree": 0}, "mean_difference": -14.8, "mean_absolute_difference_as_percent_of_the_mean_size": 93.3, "mean_absolute_difference_in_changes_between_members_as_percent_of_their_mean_size": 24.4}, "HSE06 against r²SCAN+rVV10": {"on_each_member's_sign": {"agree": 3, "disagree": 0}, "on_each_pair's_order": {"agree": 3, "disagree": 0}, "mean_difference": -4.0, "mean_absolute_difference_as_percent_of_the_mean_size": 25.3, "mean_absolute_difference_in_changes_between_members_as_percent_of_their_mean_size": 21.3}}}, {"quantity": "the best-oriented polar phase's energy over that of the polar phase in the film's named orientation, in meV per formula unit", "methods_and_checks": ["DFT, from structures that the learned potential PET-MAD proposed. Each semilocal functional has its own relaxations, and any other method is a single point on those of r²SCAN+rVV10. A film is a bulk cell, strained from its own composition's stress-free polar phase. This phase takes its lowest orientation on that plane in r²SCAN+rVV10, while the polar one that it's set against isn't turned. The other methods mostly keep that orientation, which needn't be their lowest. The nearest checks against measurements follow, for r²SCAN+rVV10. The tetragonal phase's energy over the monoclinic's at 0 K, against the heats of that change in hot HfO2 and ZrO2: 28% too high on 2 values (mark 30%); the change is 98% off. This missed our marks. Whether the dopants with which one lab found a high remanent polarisation (Y, La, Sr, Ba, Nd, Sm and Er) favour polar over monoclinic HfO2, at 6.25%, more than those with a low one (Al, Ga, In, Mg, Co and Ni): 42 of 42 pairs go the right way. This met our marks. The order within either group wasn't tested. Which way HfO2's phases move with more Y, Sr, Ba, Mg or Ce, against experiment: 5 of 6 go the right way. This met our marks. The wrong one is Mg's."], "members": [{"member": "-3%", "r²SCAN+rVV10": -56.6, "r²SCAN": -54.7, "PBEsol": -54.1, "LDA": -56.7, "HSE06": -59.7}, {"member": "-2%", "r²SCAN+rVV10": -22.8, "r²SCAN": -21.7, "PBEsol": -22.2, "LDA": -23.5, "HSE06": -26.9}, {"member": "-1%", "r²SCAN+rVV10": 0.0, "r²SCAN": 0.0, "PBEsol": 0.0, "LDA": 0.0, "HSE06": 0.0}, {"member": "0%", "r²SCAN+rVV10": 0.0, "r²SCAN": 0.0, "PBEsol": 0.0, "LDA": 0.0, "HSE06": 0.0}, {"member": "1%", "r²SCAN+rVV10": -5.5, "r²SCAN": -5.2, "PBEsol": -5.1, "LDA": -5.2, "HSE06": -4.1}, {"member": "2%", "r²SCAN+rVV10": -14.9, "r²SCAN": -14.4, "PBEsol": -13.7, "LDA": -13.8, "HSE06": -13.2}, {"member": "3%", "note": "The polar phase isn't kept in r²SCAN.", "r²SCAN+rVV10": -25.0, "PBEsol": -23.0, "LDA": -23.8, "HSE06": -23.0}], "agreement": {"margin": 2.0, "all methods": {"on_each_member's_sign": {"agree": 5, "disagree": 0, "too_close_to_tell": 2}, "on_each_pair's_order": {"agree": 19, "disagree": 1, "too_close_to_tell": 1}}, "PBEsol against r²SCAN+rVV10": {"on_each_member's_sign": {"agree": 5, "disagree": 0, "too_close_to_tell": 2}, "on_each_pair's_order": {"agree": 19, "disagree": 0, "too_close_to_tell": 2}, "mean_difference": 0.957, "mean_absolute_difference_as_percent_of_the_mean_size": 5.4, "mean_absolute_difference_in_changes_between_members_as_percent_of_their_mean_size": 5.2}, "LDA against r²SCAN+rVV10": {"on_each_member's_sign": {"agree": 5, "disagree": 0, "too_close_to_tell": 2}, "on_each_pair's_order": {"agree": 19, "disagree": 0, "too_close_to_tell": 2}, "mean_difference": 0.257, "mean_absolute_difference_as_percent_of_the_mean_size": 2.7, "mean_absolute_difference_in_changes_between_members_as_percent_of_their_mean_size": 3.5}, "HSE06 against r²SCAN+rVV10": {"on_each_member's_sign": {"agree": 5, "disagree": 0, "too_close_to_tell": 2}, "on_each_pair's_order": {"agree": 19, "disagree": 1, "too_close_to_tell": 1}, "mean_difference": -0.3, "mean_absolute_difference_as_percent_of_the_mean_size": 9.9, "mean_absolute_difference_in_changes_between_members_as_percent_of_their_mean_size": 12.4}, "r²SCAN against r²SCAN+rVV10": {"on_each_member's_sign": {"agree": 4, "disagree": 0, "too_close_to_tell": 2}, "on_each_pair's_order": {"agree": 14, "disagree": 0, "too_close_to_tell": 1}, "mean_difference": 0.633, "mean_absolute_difference_as_percent_of_the_mean_size": 3.8, "mean_absolute_difference_in_changes_between_members_as_percent_of_their_mean_size": 3.6}}}, {"quantity": "the polar phase's gap, in eV", "methods_and_checks": ["DFT, from structures that the learned potential PET-MAD proposed. Each semilocal functional has its own relaxations, and any other method is a single point on those of r²SCAN+rVV10. A film is a bulk cell, strained from its own composition's stress-free polar phase. The gap counts a defect's level. The nearest checks against measurements follow. The HSE06 gap, against a film of Hf0.5Zr0.5O2: 6% too high on 1 value (mark 10%). This met our marks."], "members": [{"member": "-3%", "r²SCAN+rVV10": 4.19, "r²SCAN": 4.22, "PBEsol": 3.69, "LDA": 3.69, "HSE06": 5.28}, {"member": "-2%", "r²SCAN+rVV10": 4.08, "r²SCAN": 4.08, "PBEsol": 3.54, "LDA": 3.52, "HSE06": 5.15}, {"member": "-1%", "r²SCAN+rVV10": 3.99, "r²SCAN": 4.02, "PBEsol": 3.5, "LDA": 3.48, "HSE06": 5.06}, {"member": "0%", "r²SCAN+rVV10": 3.94, "r²SCAN": 3.98, "PBEsol": 3.47, "LDA": 3.45, "HSE06": 5.0}, {"member": "1%", "r²SCAN+rVV10": 3.9, "r²SCAN": 3.95, "PBEsol": 3.45, "LDA": 3.41, "HSE06": 4.96}, {"member": "2%", "r²SCAN+rVV10": 3.87, "r²SCAN": 3.93, "PBEsol": 3.43, "LDA": 3.39, "HSE06": 4.93}, {"member": "3%", "note": "The polar phase isn't kept in r²SCAN.", "r²SCAN+rVV10": 3.85, "PBEsol": 3.43, "LDA": 3.36, "HSE06": 4.92}], "agreement": {"margin": 0.03, "all methods": {"on_each_member's_sign": {"agree": 7, "disagree": 0}, "on_each_pair's_order": {"agree": 16, "disagree": 0, "too_close_to_tell": 5}}, "PBEsol against r²SCAN+rVV10": {"on_each_member's_sign": {"agree": 7, "disagree": 0}, "on_each_pair's_order": {"agree": 16, "disagree": 0, "too_close_to_tell": 5}, "mean_difference": -0.473, "mean_absolute_difference_as_percent_of_the_mean_size": 11.9, "mean_absolute_difference_in_changes_between_members_as_percent_of_their_mean_size": 34.0}, "LDA against r²SCAN+rVV10": {"on_each_member's_sign": {"agree": 7, "disagree": 0}, "on_each_pair's_order": {"agree": 18, "disagree": 0, "too_close_to_tell": 3}, "mean_difference": -0.503, "mean_absolute_difference_as_percent_of_the_mean_size": 12.7, "mean_absolute_difference_in_changes_between_members_as_percent_of_their_mean_size": 19.0}, "HSE06 against r²SCAN+rVV10": {"on_each_member's_sign": {"agree": 7, "disagree": 0}, "on_each_pair's_order": {"agree": 19, "disagree": 0, "too_close_to_tell": 2}, "mean_difference": 1.07, "mean_absolute_difference_as_percent_of_the_mean_size": 26.9, "mean_absolute_difference_in_changes_between_members_as_percent_of_their_mean_size": 7.8}, "r²SCAN against r²SCAN+rVV10": {"on_each_member's_sign": {"agree": 6, "disagree": 0}, "on_each_pair's_order": {"agree": 13, "disagree": 0, "too_close_to_tell": 2}, "mean_difference": 0.035, "mean_absolute_difference_as_percent_of_the_mean_size": 0.9, "mean_absolute_difference_in_changes_between_members_as_percent_of_their_mean_size": 16.9}}}, {"quantity": "the barrier to uniform reversal by the tetragonal structure, in meV per formula unit", "methods_and_checks": ["DFT, from structures that the learned potential PET-MAD proposed. Each semilocal functional has its own relaxations, and any other method is a single point on those of r²SCAN+rVV10. A film is a bulk cell, strained from its own composition's stress-free polar phase. A barrier is its top over the starting state, so it leaves out the larger climb from any lower structure on the way. Barriers have no measured values. The nearest checks against measurements follow, for r²SCAN+rVV10. The steepest slope of a uniform reversal's energy against its polarisation, on the route where it's least, against the coercive fields along c of (111) HfO2 films with Ce, Y or Zr: 7.7 times as large on 5 values (mark 50%). This missed our marks. Films switch by nuclei and moving walls."], "members": [{"member": "-3%", "note": "Its own record lists a doubt. In LDA, the reversed state of the route by the tetragonal structure relaxed to a structure nearer to the tetragonal phase.", "r²SCAN+rVV10": 67.6, "r²SCAN": 66.5, "PBEsol": 55.9, "HSE06": 57.2}, {"member": "-2%", "note": "Its own record lists a doubt. In LDA, the reversed state of the route by the tetragonal structure relaxed to a structure nearer to the tetragonal phase.", "r²SCAN+rVV10": 63.2, "r²SCAN": 61.3, "PBEsol": 54.0, "HSE06": 54.5}, {"member": "-1%", "r²SCAN+rVV10": 62.2, "r²SCAN": 59.9, "PBEsol": 54.2, "LDA": 48.7, "HSE06": 55.2}, {"member": "0%", "r²SCAN+rVV10": 56.8, "r²SCAN": 54.4, "PBEsol": 51.6, "LDA": 50.4, "HSE06": 51.1}, {"member": "1%", "r²SCAN+rVV10": 62.0, "r²SCAN": 60.2, "PBEsol": 57.5, "LDA": 56.0, "HSE06": 59.3}, {"member": "2%", "note": "Its own record lists a doubt. In r²SCAN, the reversed state of the route by the tetragonal structure relaxed to a structure nearer to the monoclinic phase.", "r²SCAN+rVV10": 56.9, "PBEsol": 53.2, "LDA": 56.8, "HSE06": 53.1}, {"member": "3%", "note": "No value, as the reversed state relaxed to a structure nearer to the monoclinic phase."}], "agreement": {"margin": 2.0, "all methods": {"on_each_member's_sign": {"agree": 6, "disagree": 0}, "on_each_pair's_order": {"agree": 4, "disagree": 2, "too_close_to_tell": 9}}, "PBEsol against r²SCAN+rVV10": {"on_each_member's_sign": {"agree": 6, "disagree": 0}, "on_each_pair's_order": {"agree": 6, "disagree": 0, "too_close_to_tell": 9}, "mean_difference": -7.05, "mean_absolute_difference_as_percent_of_the_mean_size": 11.5, "mean_absolute_difference_in_changes_between_members_as_percent_of_their_mean_size": 77.8}, "HSE06 against r²SCAN+rVV10": {"on_each_member's_sign": {"agree": 6, "disagree": 0}, "on_each_pair's_order": {"agree": 8, "disagree": 1, "too_close_to_tell": 6}, "mean_difference": -6.38, "mean_absolute_difference_as_percent_of_the_mean_size": 10.4, "mean_absolute_difference_in_changes_between_members_as_percent_of_their_mean_size": 74.6}, "r²SCAN against r²SCAN+rVV10": {"on_each_member's_sign": {"agree": 5, "disagree": 0}, "on_each_pair's_order": {"agree": 7, "disagree": 0, "too_close_to_tell": 3}, "mean_difference": -1.9, "mean_absolute_difference_as_percent_of_the_mean_size": 3.0, "mean_absolute_difference_in_changes_between_members_as_percent_of_their_mean_size": 13.6}, "LDA against r²SCAN+rVV10": {"on_each_member's_sign": {"agree": 4, "disagree": 0}, "on_each_pair's_order": {"agree": 1, "disagree": 1, "too_close_to_tell": 4}, "mean_difference": -6.5, "mean_absolute_difference_as_percent_of_the_mean_size": 10.9, "mean_absolute_difference_in_changes_between_members_as_percent_of_their_mean_size": 190.6}}}, {"quantity": "the barrier to uniform reversal across the cation planes, in meV per formula unit", "methods_and_checks": ["DFT, from structures that the learned potential PET-MAD proposed. Each semilocal functional has its own relaxations, and any other method is a single point on those of r²SCAN+rVV10. A film is a bulk cell, strained from its own composition's stress-free polar phase. A barrier is its top over the starting state, so it leaves out the larger climb from any lower structure on the way. Barriers have no measured values. The nearest checks against measurements follow, for r²SCAN+rVV10. The steepest slope of a uniform reversal's energy against its polarisation, on the route where it's least, against the coercive fields along c of (111) HfO2 films with Ce, Y or Zr: 7.7 times as large on 5 values (mark 50%). This missed our marks. Films switch by nuclei and moving walls."], "members": [{"member": "-3%", "r²SCAN+rVV10": 105.5, "r²SCAN": 114.3, "PBEsol": 104.0, "LDA": 103.5, "HSE06": 125.5}, {"member": "-2%", "r²SCAN+rVV10": 128.9, "r²SCAN": 136.1, "PBEsol": 129.9, "LDA": 129.5, "HSE06": 150.8}, {"member": "-1%", "r²SCAN+rVV10": 135.5, "r²SCAN": 144.3, "PBEsol": 137.3, "LDA": 136.8, "HSE06": 160.4}, {"member": "0%", "r²SCAN+rVV10": 139.2, "r²SCAN": 150.2, "PBEsol": 141.0, "LDA": 138.5, "HSE06": 167.2}, {"member": "1%", "r²SCAN+rVV10": 142.0, "r²SCAN": 155.7, "PBEsol": 143.4, "LDA": 137.3, "HSE06": 173.2}, {"member": "2%", "r²SCAN+rVV10": 145.7, "r²SCAN": 162.9, "PBEsol": 146.4, "LDA": 135.8, "HSE06": 180.8}, {"member": "3%", "note": "The polar phase isn't kept in r²SCAN.", "r²SCAN+rVV10": 153.3, "PBEsol": 152.8, "LDA": 136.0, "HSE06": 194.0}], "agreement": {"margin": 2.0, "all methods": {"on_each_member's_sign": {"agree": 7, "disagree": 0}, "on_each_pair's_order": {"agree": 11, "disagree": 2, "too_close_to_tell": 8}}, "PBEsol against r²SCAN+rVV10": {"on_each_member's_sign": {"agree": 7, "disagree": 0}, "on_each_pair's_order": {"agree": 21, "disagree": 0}, "mean_difference": 0.671, "mean_absolute_difference_as_percent_of_the_mean_size": 0.9, "mean_absolute_difference_in_changes_between_members_as_percent_of_their_mean_size": 8.3}, "LDA against r²SCAN+rVV10": {"on_each_member's_sign": {"agree": 7, "disagree": 0}, "on_each_pair's_order": {"agree": 11, "disagree": 2, "too_close_to_tell": 8}, "mean_difference": -4.67, "mean_absolute_difference_as_percent_of_the_mean_size": 3.8, "mean_absolute_difference_in_changes_between_members_as_percent_of_their_mean_size": 44.0}, "HSE06 against r²SCAN+rVV10": {"on_each_member's_sign": {"agree": 7, "disagree": 0}, "on_each_pair's_order": {"agree": 21, "disagree": 0}, "mean_difference": 28.8, "mean_absolute_difference_as_percent_of_the_mean_size": 21.2, "mean_absolute_difference_in_changes_between_members_as_percent_of_their_mean_size": 51.7}, "r²SCAN against r²SCAN+rVV10": {"on_each_member's_sign": {"agree": 6, "disagree": 0}, "on_each_pair's_order": {"agree": 15, "disagree": 0}, "mean_difference": 11.1, "mean_absolute_difference_as_percent_of_the_mean_size": 8.4, "mean_absolute_difference_in_changes_between_members_as_percent_of_their_mean_size": 27.4}}}, {"quantity": "the barrier on the lowest free path found, in meV per formula unit", "methods_and_checks": ["DFT, from structures that the learned potential PET-MAD proposed. Each semilocal functional has its own relaxations, and any other method is a single point on those of r²SCAN+rVV10. A film is a bulk cell, strained from its own composition's stress-free polar phase. A barrier is its top over the starting state, so it leaves out the larger climb from any lower structure on the way. On a free path the rows of atoms needn't reverse in step, so its barrier depends on the cell's size. The main method is r²SCAN+rVV10. The other methods have only the saddle that is highest in the main one. Barriers have no measured values. The nearest checks against measurements follow, for r²SCAN+rVV10. The steepest slope of a uniform reversal's energy against its polarisation, on the route where it's least, against the coercive fields along c of (111) HfO2 films with Ce, Y or Zr: 7.7 times as large on 5 values (mark 50%). This missed our marks. Films switch by nuclei and moving walls."], "members": [{"member": "-3%", "note": "Its own record lists a doubt. In PET-MAD the free path passes through a structure 28 meV per formula unit below both polar states. The barrier that is given counts from the start, and the climb out of that structure is larger.", "r²SCAN+rVV10": 23.6, "r²SCAN": 24.8, "PBEsol": 23.7, "LDA": 24.1, "HSE06": 28.0}, {"member": "-2%", "r²SCAN+rVV10": 26.0, "r²SCAN": 30.8, "PBEsol": 28.6, "LDA": 27.2, "HSE06": 36.0}, {"member": "-1%", "r²SCAN+rVV10": 34.0, "r²SCAN": 39.3, "PBEsol": 36.1, "LDA": 34.7, "HSE06": 45.2}, {"member": "0%", "note": "No value, for a reason that its own record gives."}, {"member": "1%", "note": "Its own record lists a doubt. The structure found as the free path's top lies no higher than an end of its path in HSE06 (12.6 meV per formula unit), so it's no top there, and isn't given as a barrier.", "r²SCAN+rVV10": 23.9, "r²SCAN": 17.0, "PBEsol": 19.1, "LDA": 26.5}, {"member": "2%", "note": "Not every route had a reversed state to search towards.", "r²SCAN+rVV10": 38.8, "r²SCAN": 37.2, "PBEsol": 29.6, "LDA": 33.3, "HSE06": 36.0}, {"member": "3%", "note": "The polar phase isn't kept in r²SCAN. Not every route had a reversed state to search towards.", "r²SCAN+rVV10": 40.7, "PBEsol": 36.6, "LDA": 34.2, "HSE06": 47.1}], "agreement": {"margin": 2.0, "all methods": {"on_each_member's_sign": {"agree": 6, "disagree": 0}, "on_each_pair's_order": {"agree": 9, "disagree": 2, "too_close_to_tell": 4}}, "PBEsol against r²SCAN+rVV10": {"on_each_member's_sign": {"agree": 6, "disagree": 0}, "on_each_pair's_order": {"agree": 10, "disagree": 1, "too_close_to_tell": 4}, "mean_difference": -2.22, "mean_absolute_difference_as_percent_of_the_mean_size": 12.2, "mean_absolute_difference_in_changes_between_members_as_percent_of_their_mean_size": 60.7}, "LDA against r²SCAN+rVV10": {"on_each_member's_sign": {"agree": 6, "disagree": 0}, "on_each_pair's_order": {"agree": 10, "disagree": 0, "too_close_to_tell": 5}, "mean_difference": -1.17, "mean_absolute_difference_as_percent_of_the_mean_size": 9.1, "mean_absolute_difference_in_changes_between_members_as_percent_of_their_mean_size": 47.6}, "r²SCAN against r²SCAN+rVV10": {"on_each_member's_sign": {"agree": 5, "disagree": 0}, "on_each_pair's_order": {"agree": 8, "disagree": 1, "too_close_to_tell": 1}, "mean_difference": 0.56, "mean_absolute_difference_as_percent_of_the_mean_size": 13.5, "mean_absolute_difference_in_changes_between_members_as_percent_of_their_mean_size": 76.0}, "HSE06 against r²SCAN+rVV10": {"on_each_member's_sign": {"agree": 5, "disagree": 0}, "on_each_pair's_order": {"agree": 6, "disagree": 1, "too_close_to_tell": 3}, "mean_difference": 5.84, "mean_absolute_difference_as_percent_of_the_mean_size": 21.3, "mean_absolute_difference_in_changes_between_members_as_percent_of_their_mean_size": 71.5}}}, {"quantity": "the polarisation that reverses by the tetragonal structure, in μC/cm²", "methods_and_checks": ["DFT, from structures that the learned potential PET-MAD proposed. Each semilocal functional has its own relaxations, and any other method is a single point on those of r²SCAN+rVV10. A film is a bulk cell, strained from its own composition's stress-free polar phase. The nearest checks against measurements follow, for r²SCAN+rVV10. The polarisation by the tetragonal route, against spontaneous ones inferred from Y-doped HfO2 films: 12% off on 3 values (mark 20%). This met our marks. That polarisation, against √3 times the remanent one of (111) HfO2 films with Ce, Y or Zr: 2.1 times as large on 5 values (mark 20%); the changes are 46% off; 2 of 2 go the right way. This missed our marks. A remanent value counts only the part of a film that is polar and switches."], "members": [{"member": "-3%", "note": "Its own record lists a doubt. In LDA, the reversed state of the route by the tetragonal structure relaxed to a structure nearer to the tetragonal phase.", "r²SCAN+rVV10": 54.4, "r²SCAN": 54.1, "PBEsol": 50.5}, {"member": "-2%", "note": "Its own record lists a doubt. In LDA, the reversed state of the route by the tetragonal structure relaxed to a structure nearer to the tetragonal phase.", "r²SCAN+rVV10": 51.7, "r²SCAN": 50.5, "PBEsol": 51.5}, {"member": "-1%", "r²SCAN+rVV10": 49.2, "r²SCAN": 47.8, "PBEsol": 49.3, "LDA": 49.3}, {"member": "0%", "r²SCAN+rVV10": 46.7, "r²SCAN": 44.9, "PBEsol": 47.1, "LDA": 48.1}, {"member": "1%", "r²SCAN+rVV10": 43.5, "r²SCAN": 41.3, "PBEsol": 44.2, "LDA": 46.5}, {"member": "2%", "note": "Its own record lists a doubt. In r²SCAN, the reversed state of the route by the tetragonal structure relaxed to a structure nearer to the monoclinic phase.", "r²SCAN+rVV10": 39.5, "PBEsol": 40.4, "LDA": 43.9}, {"member": "3%", "note": "No value, as the reversed state relaxed to a structure nearer to the monoclinic phase."}], "agreement": {"margin": 0.3, "all methods": {"on_each_member's_sign": {"agree": 6, "disagree": 0}, "on_each_pair's_order": {"agree": 14, "disagree": 1}}, "PBEsol against r²SCAN+rVV10": {"on_each_member's_sign": {"agree": 6, "disagree": 0}, "on_each_pair's_order": {"agree": 14, "disagree": 1}, "mean_difference": -0.333, "mean_absolute_difference_as_percent_of_the_mean_size": 2.2, "mean_absolute_difference_in_changes_between_members_as_percent_of_their_mean_size": 26.6}, "r²SCAN against r²SCAN+rVV10": {"on_each_member's_sign": {"agree": 5, "disagree": 0}, "on_each_pair's_order": {"agree": 10, "disagree": 0}, "mean_difference": -1.38, "mean_absolute_difference_as_percent_of_the_mean_size": 2.8, "mean_absolute_difference_in_changes_between_members_as_percent_of_their_mean_size": 16.4}, "LDA against r²SCAN+rVV10": {"on_each_member's_sign": {"agree": 4, "disagree": 0}, "on_each_pair's_order": {"agree": 6, "disagree": 0}, "mean_difference": 2.22, "mean_absolute_difference_as_percent_of_the_mean_size": 5.0, "mean_absolute_difference_in_changes_between_members_as_percent_of_their_mean_size": 44.9}}}, {"quantity": "the polarisation that reverses across the cation planes, in μC/cm²", "methods_and_checks": ["DFT, from structures that the learned potential PET-MAD proposed. Each semilocal functional has its own relaxations, and any other method is a single point on those of r²SCAN+rVV10. A film is a bulk cell, strained from its own composition's stress-free polar phase. The nearest checks against measurements follow, for r²SCAN+rVV10. The polarisation by the tetragonal route, against spontaneous ones inferred from Y-doped HfO2 films: 12% off on 3 values (mark 20%). This met our marks. That polarisation, against √3 times the remanent one of (111) HfO2 films with Ce, Y or Zr: 2.1 times as large on 5 values (mark 20%); the changes are 46% off; 2 of 2 go the right way. This missed our marks. A remanent value counts only the part of a film that is polar and switches."], "members": [{"member": "-3%", "r²SCAN+rVV10": 62.5, "r²SCAN": 63.4, "PBEsol": 63.3, "LDA": 64.5}, {"member": "-2%", "r²SCAN+rVV10": 63.7, "r²SCAN": 65.0, "PBEsol": 64.8, "LDA": 65.5}, {"member": "-1%", "r²SCAN+rVV10": 64.7, "r²SCAN": 65.9, "PBEsol": 65.3, "LDA": 65.6}, {"member": "0%", "r²SCAN+rVV10": 65.6, "r²SCAN": 67.0, "PBEsol": 65.9, "LDA": 65.7}, {"member": "1%", "r²SCAN+rVV10": 66.8, "r²SCAN": 68.6, "PBEsol": 66.9, "LDA": 66.0}, {"member": "2%", "r²SCAN+rVV10": 68.7, "r²SCAN": 71.2, "PBEsol": 68.7, "LDA": 66.9}, {"member": "3%", "note": "The polar phase isn't kept in r²SCAN.", "r²SCAN+rVV10": 72.1, "PBEsol": 72.0, "LDA": 68.7}], "agreement": {"margin": 0.3, "all methods": {"on_each_member's_sign": {"agree": 7, "disagree": 0}, "on_each_pair's_order": {"agree": 17, "disagree": 0, "too_close_to_tell": 4}}, "PBEsol against r²SCAN+rVV10": {"on_each_member's_sign": {"agree": 7, "disagree": 0}, "on_each_pair's_order": {"agree": 21, "disagree": 0}, "mean_difference": 0.4, "mean_absolute_difference_as_percent_of_the_mean_size": 0.6, "mean_absolute_difference_in_changes_between_members_as_percent_of_their_mean_size": 13.9}, "LDA against r²SCAN+rVV10": {"on_each_member's_sign": {"agree": 7, "disagree": 0}, "on_each_pair's_order": {"agree": 17, "disagree": 0, "too_close_to_tell": 4}, "mean_difference": -0.171, "mean_absolute_difference_as_percent_of_the_mean_size": 2.3, "mean_absolute_difference_in_changes_between_members_as_percent_of_their_mean_size": 61.4}, "r²SCAN against r²SCAN+rVV10": {"on_each_member's_sign": {"agree": 6, "disagree": 0}, "on_each_pair's_order": {"agree": 15, "disagree": 0}, "mean_difference": 1.52, "mean_absolute_difference_as_percent_of_the_mean_size": 2.3, "mean_absolute_difference_in_changes_between_members_as_percent_of_their_mean_size": 24.0}}}]}